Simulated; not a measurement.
{"formula": "AgCuZrS3", "space_group": "Cmcm", "property": "band gap under pressure", "method": {"name": "r²SCAN, from cells of slightly less and more volume with the shape and atoms relaxed, at 0 K", "program": "dft", "known_error": "In our tests of r²SCAN on nine mostly stiff crystals without moments, the gap's dE/d ln V was on average 1.0 eV from the measured one and its dE/dP 7 meV per GPa, though a soft crystal's error per GPa can be many times that."}, "notes": ["The remaining notes are on the crystal's structure and ground state.", "r²SCAN puts Cu's and Ag's filled d levels too high, so such a compound's gap is typically 0.6 to 1.1 eV too narrow, and can close."], "caution": "Some of these results are doubtful; see the notes after them.", "values": {"gap_slope_with_pressure_meV_per_GPa": 17.2, "gap_slope_with_log_volume_eV": -1.08, "least_direct_gap_slope_with_log_volume_eV": -0.67, "hydrostatic_bulk_modulus_GPa": 62.6}, "structure": {"cell": {"a": 3.667, "b": 12.4, "c": 9.84}, "sites": [["Ag", "4c", 0, 0.2382, 0.25], ["Cu", "4c", 0, 0.5346, 0.25], ["Zr", "4a", 0, 0, 0], ["S", "4c", 0, 0.9161, 0.25], ["S", "8f", 0, 0.3631, 0.5591]], "relaxed_in": "r²SCAN", "starting_structure": "a calculated one from the Open Quantum Materials Database"}, "ground_state": {"method": "r²SCAN", "program": "dft", "energy_above_hull_meV_per_atom": 31, "band_gap_eV": 0.78, "magnetic_order": "none"}, "notes_on_the_results": {"notes": ["With 2% less and more volume (steps of 0.02 in ln V), and the shape and atoms relaxed, the pressure changes by +1.33 and −1.17 GPa, which is a bulk modulus of 62.6 GPa. Each 1% of volume changes a by 0.21%, b by 0.57% and c by 0.22%.", "The r²SCAN gap changes by +18 meV when squeezed and by −26 meV when stretched, so dE/d ln V is −1.08 eV and dE/dP is 17.2 meV per GPa.", "The least direct gap changes by +12 meV when squeezed and by −14 meV when stretched, so its dE/d ln V is −0.67 eV and its dE/dP is 10.7 meV per GPa.", "In this method a strain lowers the structure's energy, so it is mechanically unstable, and these results are for it with its symmetry kept.", "A slope of under 1 eV in the volume is within the method's error, so even its sign is unsure."]}, "run_times": {"this_property": ["r²SCAN relaxation in a fixed cell, 6 runs (12 atoms, 160 k-points): from 9 s (1 step) to 15 s (4 steps) on 16 vCPUs, summing to 71 s.", "r²SCAN single point with band energies, 3 runs (12 atoms, 120 k-points, bands at 29 k-points): 8 s each on 4 vCPUs (AMD EPYC), summing to 24 s.", "Together these used 21 vCPU-minutes."]}}